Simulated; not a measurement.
{"formula": "Cd2ZnSe3", "space_group": "Imm2", "property": "point defect", "of": {"defect": "Li on Cd's site"}, "method": {"name": "r²SCAN+rVV10 supercell at one k-point, searched from several starting structures in PBEsol, corrected for its size, and set against HSE06's band edges", "program": "VASP 6.6.1, with our DFT code for the band edges and the permittivity, and pydefect 0.10.1 for the correction", "known_error": "Twenty-four acceptors' levels were 0.26 eV from measured ones on average, and mostly too deep, and localised holes were up to 0.8 eV too deep; formation energies were 0.5 eV off for Schottky and Frenkel pairs, nearly all in halides, and a like calculation of neutral oxygen vacancies was 0.8 eV off."}, "notes": ["Charges from +1 to −1 were calculated, in a supercell of 48 atoms whose images lie 10.3 Å apart. There, at one mean-value k-point, away from Γ, VASP relaxed ten defect structures with PBEsol, and then, with r²SCAN+rVV10, the best at each charge that the defect held. A relaxation stops, often at its first step in the second functional, once it is predicted to gain under 4 meV more in the first or 8 meV in the second, and that gain is counted. One that runs out of steps may have up to 50 meV left. The size correction (after Kumagai and Oba) uses a static permittivity of 9.7 to 9.9 by axis.", "Only the nearest neighbours are listed, so longer bonds may be left out.", "The remaining notes are on the crystal's structure and ground state.", "The gap in r²SCAN+rVV10 is typically 20 to 30% too narrow, by our tests."], "caution": "Some of these results are doubtful; see the notes after them.", "values": {"host_band_gap_eV": 1.71, "stable_charges": [0, -1], "further_charges_may_be_stable": true, "transition_levels": [{"charges": "0/-1", "above_valence_band_eV": 0.1, "below_conduction_band_eV": 1.61}], "formation_energy_with_fermi_level_at_valence_band_top_eV": {"+1": 1.35, "0": 1.02, "-1": 1.12}, "formation_energy_with_fermi_level_in_mid_gap_eV": 0.27, "growth_for_these_energies": {"favours_the_defect": "most", "chemical_potentials_from_elements_at_0_K_eV": {"Li": -2.13, "Cd": -1.45}, "in_equilibrium_with": ["the phases into which the crystal would decompose, in its place", "elemental Se", "solid CdSe from the Materials Project", "solid Li₂Se from the Materials Project"]}, "unpaired_electrons": {"0": 1, "-1": 0}}, "structure": {"cell": {"a": 4.179, "b": 12.61, "c": 5.976}, "sites": [["Cd", "4d", 0, 0.3367, 0], ["Zn", "2a", 0, 0, 0.0014], ["Se", "2b", 0, 0.5, 0.7237], ["Se", "4d", 0, 0.1586, 0.7676]], "relaxed_in": "r²SCAN+rVV10", "starting_structure": "a calculated one from the Alexandria database"}, "ground_state": {"method": "r²SCAN+rVV10", "program": "our DFT code", "energy_above_hull_meV_per_atom": 8, "magnetic_order": "none"}, "notes_on_the_results": {"notes": ["Aligned by the mean electrostatic potential, HSE06's valence-band top lies 0.29 eV below r²SCAN+rVV10's, and its conduction-band bottom 0.25 eV above r²SCAN+rVV10's, whose gap is 1.17 eV with the supercell's settings. Unless it is said below, a deep level stays put while those edges move, so its depth changes by that edge's shift.", "At the level (0/−1) the hole is localised on a single Se (one with 2 Cd, 1 Li and 1 Zn neighbours). Its energy is taken from the orbital that it empties, in the distorted cell with that orbital filled, since r²SCAN would spread it out, and moves with the valence-band top from r²SCAN to HSE06. In our tests holes that spread this far over their neighbours came out 0.2 to 0.3 eV too deep in a cell of the usual size. So this acceptor may really be shallow. It isn't known whether the defect can turn positive, since no starting structure put a second hole into the first one's distortion.", "At a charge of −1, it has 4 Se at 2.51 to 2.54 Å, where Cd had 4 Se at 2.64 Å. At a charge of 0 the defect has the localised hole. 44% of its orbital is on one Se, with 14% in all on two more Se nearby. The first Se's bond to Zn, of 2.41 Å, lengthens by 0.05 Å, its bond to Li, of 2.51 Å, lengthens by 0.33 Å, and its 2 bonds to Cd, of 2.61 Å, lengthen by 0.05 Å. The Se moves 0.26 Å relative to those neighbours.", "At a charge of +1 it or the atoms near it can rearrange, but the best such structure that was found misses being stable by 0.33 eV where it comes nearest: it has 4 Se at 2.40 to 2.54 Å, where Cd had 4 Se at 2.64 Å, and lies 0.5 Å off the site, and 2 Se atoms have moved 0.9 to 1.1 Å off their sites, and two Se have formed a bond of 2.44 Å.", "These energies put the crystal 8 meV per atom above its competing phases of other formulas, which is within the functional's error, so it is taken as level with them, which narrows the chemical potentials' range or fixes them.", "These further numbers aren't settled. The distortion that traps the hole costs 0.35 eV, so that its light would peak at 1.26 eV.", "With the Fermi level less than 0.59 eV below the conduction-band bottom its energy is below zero, so it would form until it had pushed the Fermi level back."]}, "run_times": {"this_property": ["Our DFT code, r²SCAN single point, 2 runs (6 atoms): 7 s (64 k-points) and 7 s (243 k-points) on 4 vCPUs.", "Our DFT code, r²SCAN single point with band energies (6 atoms, 64 k-points, bands at 78 k-points): 6 s on 16 vCPUs (AMD EPYC).", "Our DFT code, r²SCAN single point with band energies, 2 runs (6 atoms, bands at 4 k-points): 8 s (64 k-points) and 11 s (135 k-points) on 4 vCPUs.", "Our DFT code, HSE06 single point (6 atoms, 135 k-points): 52 s on 16 vCPUs (AMD EPYC).", "Our DFT code, r²SCAN DFPT Γ-point phonons, permittivity and Born charges with their ground state (6 atoms, 144 k-points, 576-point k-mesh for the density and further k-points of its own for the field's response): 87 s on 16 vCPUs (AMD EPYC).", "pydefect, finite-size charge corrections, 13 runs: 2 to 3 s each on 4 vCPUs (AMD EPYC), summing to 37 s.", "Its runs, timed or not, include those on the perfect crystal, and any on an element, but not those behind its hull of competing phases."]}}